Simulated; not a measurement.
{"formula": "MgPdInSn", "space_group": "P3m1", "property": "Mössbauer parameters", "of": {"nucleus": "119Sn"}, "method": {"name": "r²SCAN", "program": "dft", "known_error": "In our tests its isomer shifts missed 27 measured ones by 0.12 mm/s on average, and its splittings were typically a quarter off, and too large for tin(II)."}, "notes": ["The parameters are for atoms at rest. Velocities are for the γ ray of 23.87 keV. The splitting has the sign of eQVzz, for the excited level's tabulated quadrupole moment Q of −132 mb (Stone, IAEA, INDC(NDS)-0833, 2021).", "The isomer shift is against CaSnO₃ or SnO₂, from the density at the nucleus by a straight line that is fitted to the measured shifts of 27 sites. How well it ranks similar crystals hasn't been tested.", "Spin–orbit coupling is left out, which can move the gradients at and beside In and Sn. In our tests it moved some heavy elements' by next to nothing, and Bi's in Bi₂Se₃ by over half.", "The remaining notes are on the crystal's structure and ground state.", "r²SCAN puts grey tin, the reference for Sn, about 0.1 eV per atom too far below white tin, the metal (against the real difference in Mehl et al., arXiv:2010.07168). So a metal's formation energy can be about 0.1 eV too high for each Sn atom, as our fit to measured intermetallics also finds, with a wide scatter. That changes its energy above the hull only where elemental Sn is a competing phase."], "caution": "Some of these results are doubtful; see the notes after them.", "structure": {"cell": {"a": 4.434, "c": 5.403}, "sites": [["Mg", "1a", 0, 0, 0], ["Pd", "1b", "1/3", "2/3", 0.15], ["In", "1b", "1/3", "2/3", 0.6555], ["Sn", "1c", "2/3", "1/3", 0.3425]], "relaxed_in": "r²SCAN", "starting_structure": "a calculated one from the Alexandria database"}, "values": {"sites": {"Sn": {"isomer_shift_mm_per_s": 1.96, "quadrupole_splitting_mm_per_s": -0.1}}}, "ground_state": {"method": "r²SCAN", "program": "dft", "energy_above_hull_meV_per_atom": 74, "magnetic_order": "none"}, "notes_on_the_results": {"notes": ["At Sn, a coarser mesh of k-points changes the quadrupole splitting by 0.03 mm/s.", "So its gradient, in 10²¹ V/m², isn't given as a value: Vzz = +1.18 along c and η = 0.", "By Löwdin's projections, Sn's valence shell holds 1.46 s and 2.95 p electrons, of which the p orbital along the axis of Vzz holds 1.01 electrons, and the two across it 0.97 each on average. These counts move charge from anions to cations, so they compare only between sites with like neighbours, and to about 0.03 electron. In our tests an imbalance of under 0.2 electron followed the gradient poorly. In a few test crystals an s electron was worth about +3.6 mm/s of shift, and a p electron −0.4."]}, "run_times": {"this_property": ["r²SCAN single point with electric field gradients (4 atoms, 12,348 k-points): 32 s on 16 vCPUs (AMD EPYC).", "r²SCAN single point with electric field gradients (4 atoms, 4,500 k-points): 39 s on 4 vCPUs (AMD EPYC).", "r²SCAN single point (4 atoms, 2,250 k-points): 28 s on 4 vCPUs (AMD EPYC).", "Together these used 13 vCPU-minutes."]}}